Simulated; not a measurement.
{"formula": "MgV2O6", "space_group": "Pbcn", "property": "point defect", "of": {"defect": "F on O's site", "site": ["O", "8d", 0.0986, 0.401, 0.0476]}, "method": {"name": "HSE06 supercell at one k-point, with the atoms held where r²SCAN left them after a search in PBEsol, and corrected for its size", "program": "VASP 6.6.1, with our DFT code for the band gap and the permittivities, and pydefect 0.10.1 for the correction", "known_error": "Twenty donors' levels were 0.13 eV from measured ones on average, but the eight deeper than 0.1 eV were 0.3 off and the worst 1.2."}, "notes": ["Only the nearest neighbours are listed, so longer bonds may be left out.", "In such a compound of V, HSE06's gap may be too wide as well as too narrow, and the levels' depths err with it.", "The remaining notes are on the crystal's structure and ground state.", "A real form can lie above another if it is made at high pressure or temperature. DFT can also misrank two forms, as r²SCAN puts rutile above anatase, and hcp Co above bcc.", "In our tests on thirteen oxides of pentavalent V, the gap in r²SCAN was from 13% narrower than the measured one to 30% wider, and more often wider."], "caution": "Some of these results are doubtful; see the notes after them.", "values": {"host_band_gap_eV": 3.56, "stable_charges": [1, 0], "further_charges_may_be_stable": true, "transition_levels": [{"charges": "+1/0", "above_valence_band_eV": 2.24, "below_conduction_band_eV": 1.32}]}, "structure": {"cell": {"a": 13.548, "b": 5.57, "c": 4.8}, "sites": [["Mg", "4c", 0, 0.1825, 0.25], ["V", "8d", 0.1624, 0.3154, 0.7452], ["O", "8d", 0.0837, 0.1219, 0.6022], ["O", "8d", 0.0986, 0.401, 0.0476], ["O", "8d", 0.2464, 0.3617, 0.4021]], "relaxed_in": "r²SCAN", "starting_structure": "a calculated one from the Materials Project"}, "ground_state": {"method": "r²SCAN", "program": "our DFT code", "energy_above_hull_meV_per_atom": 21, "magnetic_order": "none"}, "notes_on_the_results": {"notes": ["Charges from +1 to −1 were calculated, in a supercell of 144 atoms whose images lie 11.1 Å apart. There, at one mean-value k-point, away from Γ, VASP relaxed ten defect structures with PBEsol, and then, with r²SCAN, the best at each charge that the defect held. A relaxation stops, often at its first step in the second functional, once it is predicted to gain under 4 meV more in the first or 8 meV in the second, and that gain is counted. One that runs out of steps may have up to 50 meV left. The size correction (after Kumagai and Oba) uses a static permittivity of 17 to 29 by axis. Of three sites it is on the one that is lowest at a charge of +1, by 0.07 and 0.11 eV in PBEsol. Its other charges were started only there, and on another site its levels may differ.", "VASP then ran HSE06 on two of the defect's structures and on the perfect cell, with the atoms held. Those are the states that were stable in r²SCAN or might become so, and the hybrid hasn't tested any other charge. The valence-band top is the perfect cell's highest level, moved by r²SCAN's step from its k-point to the true top, and the gap of 3.6 eV is HSE06's by our DFT code.", "As the Fermi level rises through the gap, the defect's charge goes from +1 to 0. (+1/0) lies 2.24 eV above the valence-band top and 1.32 eV below the conduction-band bottom. No negative state was found to be stable in the gap.", "Counting from the valence-band top, the study from r²SCAN's energies, in the same gap, has (+1/0) at 2.51 eV.", "At a charge of +1, it has 1 Mg at 2.01 Å and 2 V at 2.04 to 2.16 Å, where O had 2 V at 1.75 to 2.03 Å and 1 Mg at 2.05 Å. At a charge of 0, with one unpaired electron and 81% of the atoms' spin on one V, it has 1 Mg at 1.97 Å and 2 V at 2.04 to 2.14 Å, where O had 2 V at 1.75 to 2.03 Å and 1 Mg at 2.05 Å.", "At a charge of 0, HSE06 leaves a force of 1.4 eV/Å, net of any in the perfect cell, on an atom, so that state might gain up to some tenths of an eV by relaxing.", "At a charge of −1 the extra electrons spread widely from each of the search's usual starting structures that settled in PBEsol, whose conduction band lies too low. So four distorted starting structures were relaxed again at a k-point where that band lies 0.06 eV higher. None gave a settled structure with those electrons localised in the gap. A DX centre isn't ruled out.", "The remaining notes are on the crystal's structure and ground state.", "The crystal lies 21 meV per atom above another structure of this formula, one built by analogy with a form of NiV₂O₆, in space group C2/c.", "Another structure of this formula, a measured one (COD 1522587) in space group C2/m, lies 8 meV per atom below the crystal."]}, "run_times": {"this_property": ["Our DFT code, r²SCAN single point (36 atoms, 24 k-points): 20 s on 4 vCPUs (AMD EPYC).", "Our DFT code, HSE06 single point with band energies (36 atoms, 24 k-points, bands at 2 k-points): 2.7 min on 16 vCPUs (AMD EPYC).", "Our DFT code, r²SCAN single point with band energies (36 atoms, 64 k-points, bands at 4 k-points): 12 s on 16 vCPUs (AMD EPYC).", "Our DFT code, r²SCAN DFPT Γ-point phonons, permittivity and Born charges with their ground state (36 atoms, 40 k-points, further k-points of its own for the field's response): 2.1 min on 16 vCPUs (AMD EPYC).", "pydefect, finite-size charge corrections, 11 runs: 2 to 4 s each on 4 vCPUs (AMD EPYC), summing to 32 s.", "Its runs, timed or not, include those on the perfect crystal, and the semilocal search for the defect's structures."]}}